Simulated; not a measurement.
{"formula": "Sr2YTaO6", "space_group": "P2_1/c", "property": "band gap", "method": {"name": "HSE06, without phonons or spin–orbit coupling, but for the values that name the coupling", "program": "dft", "known_error": "In our tests on 35 oxides of early transition metals to which it gave over 4 eV, HSE06's gap was always wider than the measured one, mostly an edge of absorption, by 1.0 eV on average."}, "notes": ["HSE06's band edges were sought on its k-mesh, at points where the ground state's bands lie at or near their edges, and where its own levels pointed to a narrower gap. So a place that symmetry doesn't fix is usually taken from those bands, and is only rough.", "The change that spin–orbit coupling makes to the gap is from HSE06 made self-consistent with it.", "Coordinates of k are in the reciprocal axes of the conventional cell."], "values": {"band_gap_eV": 5.5, "gap_type": "indirect", "valence_top_at": "near k = (0.16, 0, 0)", "conduction_bottom_at": "Γ", "least_direct_gap_eV": 5.53, "least_direct_gap_at": "Γ", "band_gap_with_spin_orbit_eV": 5.46, "least_direct_gap_with_spin_orbit_eV": 5.5}, "measured": ["The measured optical gap is 4.7 eV, at room temperature, from the onset of optical absorption, taken here to be of the form with space group P2_1/c (quoted by Berger and Neaton, Physical Review B, 2012).", "A measured optical gap includes the effect of vibrations, which usually narrow it, by as much as 1 eV in the widest gaps. The exciton's binding lowers it too, and only some calculations include that. It can lie above a calculated one where the gap is indirect or forbidden, or where it is read from a Tauc plot, which depends on the kind of transition that is assumed.", "Measured: band gap 4.7 eV (powder, diffuse reflectance)."], "structure": {"cell": {"a": 5.808, "b": 5.884, "c": 10.07, "beta": 125.02}, "sites": [["Sr", "4e", 0.258, 0.0363, 0.7496], ["Y", "2a", 0, 0, 0], ["Ta", "2d", 0.5, 0, 0.5], ["O", "4e", 0.1848, 0.0238, 0.2655], ["O", "4e", 0.2676, 0.6973, 0.041], ["O", "4e", 0.3502, 0.226, 0.0447]], "relaxed_in": "r²SCAN", "starting_structure": "a measured one from the Crystallography Open Database"}, "ground_state": {"method": "r²SCAN", "program": "dft", "energy_above_hull_meV_per_atom": 0, "band_gap_eV": 4.43, "band_gap_with_spin_orbit_eV": 4.38, "magnetic_order": "none"}, "notes_on_the_results": {"notes": ["At their nearest, the two edges' k-points lie 0.21 Å⁻¹ apart."]}, "run_times": {"this_property": ["HSE06 single point with band energies, 2 runs (20 atoms): 46 s (18 k-points, bands at 1 k-point) and 92 s (24 k-points, bands at 4 k-points) on 16 vCPUs.", "HSE06+SOC single point with band energies (20 atoms, 18 k-points, bands at 1 k-point): 5.0 min on 32 vCPUs (AMD EPYC).", "Together these used 3.3 vCPU-hours."]}}